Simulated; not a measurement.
{"formula": "CdC10N2H8I2", "space_group": "Cmmm", "property": "Seebeck coefficient against doping and temperature", "of": {"carriers": "electrons"}, "method": {"name": "Boltzmann equation at a constant relaxation time, on HSE06's bands with spin–orbit coupling, as our own script fitted them to its levels and r²SCAN's", "program": "The DFT code and BoltzTraP2 26.3.1", "known_error": "In our only tests with gaps over 1 eV in r²SCAN, on three oxides and TiCoSb, whose gaps reach 2.2 eV, it fell short of all 14 measured coefficients, typically by a third. Our checks add no k-points between the lines that a note describes, so a value can occasionally be off by several times what they show, above all where many bands cross near an edge, as in a supercell."}, "notes": ["Each mass is that of one parabolic band with as many electrons and the same conductivity or Seebeck coefficient.", "While one sign of carrier conducts, the coefficient depends on how the relaxation time changes with energy, and not on its length. The second set of values has scattering in proportion to the density of states, which in doped crystals missed measurements by more, nearly always falling short, and sometimes had the wrong sign.", "The highest power factor is sought among the dopings of 10¹⁷ to 10²¹ per cm³ that give the coefficient the carriers' own sign, and leave the Fermi level within 0.5 eV of the gap.", "Doping only moves the Fermi level in the static crystal's bands, which is crude at 10²¹ per cm³. Phonon drag and polarons are left out, and whether the crystal can be so doped or so heated isn't calculated.", "The remaining notes are on the crystal's structure and ground state.", "The gap in r²SCAN+rVV10 is typically 20 to 30% too narrow, by our tests.", "With spin–orbit coupling a gap in r²SCAN+rVV10 is usually too narrow, so it needn't be nearer the real one than the gap without."], "caution": "Some of these results are doubtful; see the notes after them.", "structure": {"cell": {"a": 11.78, "b": 13.044, "c": 4.134}, "sites": [["N", "4g", 0.1993, 0, 0], ["H", "8p", 0.0841, 0.3344, 0], ["H", "8p", 0.2077, 0.1576, 0], ["Cd", "2a", 0, 0, 0], ["C", "4g", 0.4373, 0, 0], ["C", "8p", 0.1249, 0.4087, 0], ["C", "8p", 0.2422, 0.4122, 0], ["I", "4j", 0, 0.1659, 0.5]], "relaxed_in": "r²SCAN+rVV10", "starting_structure": "a measured one from the Crystallography Open Database"}, "values": {"net_doping_per_cm3": [1e+18, 1e+19, 1e+20, 1e+21], "seebeck_coefficient_microvolt_per_K": {"300 K": [-656, -458, -262, -83], "600 K": [-716, -517, -319, -120], "900 K": [-739, -541, -342, -138]}, "seebeck_coefficient_with_scattering_by_density_of_states_microvolt_per_K": {"300 K": [-623, -425, -236, -109], "600 K": [-727, -529, -333, -147], "900 K": [-758, -560, -361, -159]}, "seebeck_coefficient_by_axis_microvolt_per_K": {"a": {"300 K": [-595, -396, -197, 11], "600 K": [-648, -449, -250, -57], "900 K": [-690, -492, -294, -113]}, "b": {"300 K": [-596, -397, -197, 27], "600 K": [-636, -437, -236, -15], "900 K": [-659, -461, -261, -48]}, "c": {"300 K": [-677, -479, -284, -94], "600 K": [-729, -531, -332, -127], "900 K": [-747, -549, -349, -142]}}, "conductivity_over_relaxation_time_1e18_per_ohm_m_s": {"300 K": [0.0064, 0.064, 0.61, 4.8], "600 K": [0.0051, 0.051, 0.5, 4.4], "900 K": [0.0045, 0.045, 0.45, 4.1]}, "conductivity_over_relaxation_time_by_axis_1e18_per_ohm_m_s": {"a": {"300 K": [0.0017, 0.017, 0.15, 0.5], "600 K": [0.0008, 0.0079, 0.074, 0.39], "900 K": [0.00054, 0.0054, 0.051, 0.35]}, "b": {"300 K": [0.0033, 0.033, 0.29, 0.94], "600 K": [0.0015, 0.015, 0.14, 0.63], "900 K": [0.0009, 0.009, 0.085, 0.47]}, "c": {"300 K": [0.014, 0.14, 1.4, 13], "600 K": [0.013, 0.13, 1.3, 12], "900 K": [0.012, 0.12, 1.2, 12]}}, "fermi_level_above_the_conduction_band_bottom_eV": {"300 K": [-0.14, -0.08, -0.02, 0.08], "600 K": [-0.33, -0.21, -0.09, 0.07], "900 K": [-0.53, -0.35, -0.17, 0.05]}, "conductivity_mass_in_electron_masses": {"300 K": [4.4, 4.4, 4.6, 5.9], "600 K": [5.5, 5.5, 5.6, 6.3], "900 K": [6.2, 6.2, 6.3, 6.8]}, "seebeck_mass_in_electron_masses": {"300 K": [3.5, 3.5, 3.5, 2.9], "600 K": [2.8, 2.8, 2.8, 2.3], "900 K": [2.2, 2.2, 2.2, 1.8]}, "highest_power_factor_over_relaxation_time_1e10_W_per_m_K2_s": {"300 K": 5.2, "600 K": 7.7, "900 K": 8.7}, "doping_at_that_power_factor_per_cm3": {"300 K": 3e+20, "600 K": 5e+20, "900 K": 6e+20}, "seebeck_coefficient_at_that_power_factor_microvolt_per_K": {"300 K": -173, "600 K": -184, "900 K": -190}, "gap_of_these_bands_eV": 2.43}, "ground_state": {"method": "r²SCAN+rVV10", "program": "dft", "energy_above_hull_meV_per_atom": 194, "magnetic_order": "none"}, "notes_on_the_results": {"notes": ["The bands are r²SCAN's, corrected by a fit to HSE06's own levels at 38 k-points. Near the edges the fit misses a point that is left out of it by about 1 meV, on average.", "The bands have a gap of 2.43 eV, against a gap of 1.78 eV in r²SCAN with spin–orbit coupling.", "Within 0.3 eV of their bottom, the conduction bands have minima at the zone-boundary point k = (0, 1, 0.5) (one valley). Here k is in the reciprocal axes of the conventional cell. Valleys with a barrier of under 15 meV between them count as one. Where two bands cross, the interpolation can make the crossing look like a valley.", "The sums count the calculated bands' states within 1.2 eV of the band edges, with BoltzTraP2's limit on the Fermi function's argument (fd._FD_XMAX) set to 60. For the second set, our script finds the mean squared velocity at each energy in bins of 0.005 meV, on up to eight randomly shifted k-meshes.", "BoltzTraP2 interpolated the bands from 1,517 k-points that symmetry leaves distinct, and misses further points near the edges by about 1 meV. The crystal's lattice planes lie up to 8.7 Å apart, so each k-point near a band edge was put on a line of 16 across the zone, at right angles to those planes. As a check, the sums were repeated with lines of half as many, with other random shifts. That changes the given tables of Seebeck coefficients and conductivities by 1% or less, with a coefficient's size taken as at least 86 μV/K and at most 500.", "The values without an axis are for grains of all orientations side by side. It can conduct under 5% as well along a and along b as it does at best, so the coefficient there is of little use."]}, "run_times": {"this_property": ["r²SCAN single point (23 atoms, 40 k-points): 12 s on 4 vCPUs (AMD EPYC).", "r²SCAN single point (23 atoms, 150 k-points): 7 s on 16 vCPUs (AMD EPYC).", "r²SCAN single point with band energies, 2 runs (23 atoms, 40 k-points): 7 s (bands at 53 k-points) and 7 s (bands at 28 k-points) on 16 vCPUs (AMD EPYC).", "r²SCAN single point with band energies (23 atoms, 40 k-points, bands at 14 k-points): 15 s on 4 vCPUs (AMD EPYC).", "r²SCAN+SOC single point with band energies, 5 runs (23 atoms, 40 k-points): from 10 s (bands at 2 k-points) to 1.7 min (bands at 115 k-points) on 16 vCPUs (Intel Xeon), summing to 4.0 min.", "Gaussian-process model of a hybrid's correction to the bands, 3 runs: 1 to 2 s each on 4 vCPUs (Intel Xeon), summing to 5 s.", "HSE06+SOC single point with band energies, 2 runs (23 atoms, 12 k-points, light settings): 3.0 min (bands at 14 k-points) and 5.2 min (bands at 18 k-points) on 16 vCPUs (Intel Xeon).", "r²SCAN+SOC single point with band energies, 10 runs (23 atoms, 40 k-points): from 44 s to 3.5 min (both of those: bands at 134 k-points) on 16 vCPUs (Intel Xeon), summing to 20 min.", "BoltzTraP2, band interpolation and Boltzmann transport, 2 runs (23 atoms, 6 bands): 11 s (713 irreducible k-points) and 20 s (1,517 irreducible k-points) on 4 vCPUs (AMD EPYC).", "BoltzTraP2, band interpolation and search for valleys (23 atoms, 6 bands, 190 irreducible k-points): 3 s on 4 vCPUs (AMD EPYC).", "Together these used 8.7 vCPU-hours."]}}